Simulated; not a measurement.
{"material": "amorphous Sn₁₄As₅Se₇₂Te₉", "nominal_atomic_percent": {"As": 5.0, "Se": 72.0, "Sn": 14.0, "Te": 9.0}, "how_its_cells_were_made": "A learned potential (a NEP) cooled 6 melts of about 100 atoms (starting temperature 1200 K) at 0.7 K/ps, under 0.3 GPa, and another, PET-MAD, annealed them. VASP, in r²SCAN+rVV10 without spin, then relaxed each glass's atoms and volume at 0 K. The melts were cooled under a load, which was chosen to bring six trial glasses near their measured densities. So fast a quench leaves more disorder than a real glass has, and the composition may really crystallise or unmix.", "cells": 6, "density": {"method": "The volume that VASP's r²SCAN+rVV10 gave after the learned potential's quench.", "known_error": "It was about 4% under the measured density in 32 chalcogenide glasses and films.", "g_per_cm3": 4.66}, "thermal_conductivity": {"method": "Calculated by the harmonic theory of Allen and Feldman, in r²SCAN+rVV10 without spin, by our plane-wave PAW DFT code. That relaxed each cell's atoms again at its volume, to 0.003 eV/Å, and found its force constants by perturbation theory, at 300 eV and Γ. They were interpolated to 4×4×4 wavevectors, with the long-ranged forces of the Born charges. A mode's diffusivity sums its couplings to the others by the heat flux, and we gave that sum's delta function a Gaussian's standard deviation of 0.31 to 0.34 meV, which is four spacings of the lower half of the modes. The modes have Bose–Einstein statistics, and the structure is frozen at every temperature. Anharmonicity, the long free paths of sound waves, any electrons' heat and a film's interfaces are left out.", "known_error": "It usually reads low, and it failed its check on changes. For about 35 chalcogenide glasses and films at room temperature, it gave a median of about 0.75 of the measured value, and 0.6 to 1.15 for eight in ten. Most bulk selenides read about 0.7, as did Ge₂Sb₂Te₅, the best-measured film, while one laboratory's films and two Te-rich glasses mostly read high. It followed the changes among bulk Ge–Ga–Se glasses, but among like tellurides it did worse than assuming none. Other temperatures are unchecked, and many such glasses soften or crystallise below 600 K.", "numerical_tests": "In tests on about ten chalcogenide cells, another k-point moved the value at 300 K by up to 4%, and the recommended 500 eV by about 1% at most. Leaving out the Born charges' forces lowered it by 2 to 6%. VASP's force constants, with our own sum, gave 7% more in one cell. Twice the atoms moved GeSe₂'s by −1 ± 3%.", "at_300_k_w_per_m_k": 0.134, "its_standard_error_over_the_cells": 0.005, "by_cell_at_300_k_w_per_m_k": {"1": 0.13, "2": 0.139, "3": 0.14, "4": 0.149, "5": 0.129, "6": 0.116}, "thermal_diffusivity_at_300_k_mm2_per_s": 0.107, "by_temperature_w_per_m_k": {"100 K": 0.124, "150 K": 0.13, "200 K": 0.132, "250 K": 0.133, "300 K": 0.134, "400 K": 0.135, "500 K": 0.135, "600 K": 0.135}}, "minimum_thermal_conductivity": {"method": "Cahill and Pohl's formula, for comparison, with the speeds of sound from Voigt's averages of VASP's r²SCAN+rVV10 elastic constants. For those a learned potential proposed how the ions follow a strain.", "known_error": "It reads high. For about 35 chalcogenides, the value at 300 K was a median 1.3 times the measured one, and 1.1 to 2.1 for eight in ten. Such cells' Young's moduli average about 14% under the measured ones, so the speeds are probably a little low.", "longitudinal_and_transverse_speeds_km_per_s": [2.09, 1.1], "at_300_k_w_per_m_k": 0.24, "at_high_temperature_w_per_m_k": 0.24}, "thermodynamics": {"method": "Our harmonic sums over the same r²SCAN+rVV10 modes of our DFT code, at constant volume.", "known_error": "They weren't checked against measurements. They leave out anharmonicity, expansion, the glass transition and the configurational entropy.", "heat_capacity_j_per_g_k": {"100 K": 0.208, "150 K": 0.241, "200 K": 0.257, "250 K": 0.265, "300 K": 0.27, "400 K": 0.275, "500 K": 0.277, "600 K": 0.278}, "vibrational_entropy_at_300_k_j_per_k_and_mole_of_atoms": 44.7, "zero_point_energy_mev_per_atom": 23.5}, "vibrations": {"method": "Our sums over the same harmonic r²SCAN+rVV10 modes and Allen–Feldman diffusivities of our DFT code, with the cells pooled. A participation ratio is 1 where all atoms share a mode's energy equally.", "known_error": "They weren't checked against measurements. In four cells of various glasses, VASP's wavenumbers agreed within about 5 cm⁻¹ (root mean square). So small a cell describes the lowest band poorly, and overstates a localised mode's participation ratio.", "columns": ["per cent of the modes", "their mean diffusivity in mm²/s", "per cent of the conductivity at 300 K", "their mean participation ratio at Γ", "per cent of the infrared intensity at Γ, by the Born charges of every cell"], "by_wavenumber_per_cm": {"0 to 20": [3.6, 0.393, 13.7, 0.43, 0.2], "20 to 40": [11.2, 0.244, 26.7, 0.48, 1.6], "40 to 60": [13.2, 0.176, 22.5, 0.47, 3.3], "60 to 80": [12.3, 0.132, 15.7, 0.44, 4.9], "80 to 100": [10.6, 0.097, 9.9, 0.39, 5.5], "100 to 120": [7.8, 0.051, 3.8, 0.26, 4.4], "120 to 140": [2.7, 0.014, 0.4, 0.1, 1.7], "140 to 160": [1.3, 0.008, 0.1, 0.07, 3.6], "160 to 180": [4.3, 0.015, 0.6, 0.1, 7.5], "180 to 200": [4.0, 0.017, 0.6, 0.1, 10.9], "200 to 220": [7.7, 0.029, 2.0, 0.16, 24.4], "220 to 240": [9.6, 0.034, 2.9, 0.2, 20.1], "240 to 260": [7.2, 0.016, 1.0, 0.11, 8.9], "260 to 280": [4.2, 0.005, 0.2, 0.05, 2.4], "280 to 300": [0.3, 0.002, 0.0, 0.03, 0.6]}}, "dielectric_response": {"method": "Perturbation theory in r²SCAN+rVV10 by our DFT code, on one shifted k-point, with the ions' part from the harmonic modes at Γ. One soft mode can dominate that part in a cell, so these are medians over every cell.", "known_error": "These weren't checked against measurements, and defect levels in a quenched cell's gap can inflate them. In 99 chalcogenide cells the electronic constant was a median 6% above that of a method in VASP, and the static one 9%. In cells 2, 3 and 6, the program warned that the k-points may be too few for this response.", "electronic_dielectric_constant": 8.8, "static_dielectric_constant": 13.0, "mean_born_charges_e": {"As": 1.79, "Se": -0.8, "Sn": 2.98, "Te": 0.72}}, "run_times": ["r²SCAN+rVV10 relaxation, perturbation theory with a field and Allen–Feldman sums in our DFT code, 6 runs (98 to 102 atoms): 1,031 to 3,265 s each on 16 vCPUs (AMD EPYC)."]}